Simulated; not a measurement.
{"formula": "Ti4Ge2CO", "space_group": "P-3m1", "property": "electric field gradients and quadrupole couplings", "method": {"name": "r²SCAN", "program": "dft", "known_error": "In our tests on 74 crystals, 83 quadrupole couplings of various elements lay typically 10% from the measured ones, and within 25% four times in five, though small ones can be far off."}, "notes": ["The gradients are for atoms at rest. Vzz is the tensor's principal value of largest size. A coupling is the size of eQVzz/h, for the isotope's tabulated quadrupole moment Q (Stone, IAEA, INDC(NDS)-0833, 2021). A site's number counts its element's sites in the structure's order."], "caution": "Some of these results are doubtful; see the notes after them.", "structure": {"cell": {"a": 3.02, "c": 13.139}, "sites": [["Ti", "2d", "1/3", "2/3", 0.0892], ["Ti", "2d", "1/3", "2/3", 0.4031], ["Ge", "2d", "1/3", "2/3", 0.7517], ["C", "1a", 0, 0, 0], ["O", "1b", 0, 0, 0.5]], "relaxed_in": "r²SCAN", "starting_structure": "a calculated one from the Open Quantum Materials Database"}, "values": {"sites": {"Ti1": {"Vzz_1e21_V_per_m2": 1.6, "asymmetry": 0.0, "Vzz_axis": "along c", "isotope": "49Ti", "quadrupole_coupling_size_MHz": 9.58, "highest_NQR_line_MHz": 2.05}, "Ti2": {"Vzz_1e21_V_per_m2": 0.24, "asymmetry": 0.0, "Vzz_axis": "along c", "isotope": "49Ti", "quadrupole_coupling_size_MHz": 1.46, "highest_NQR_line_MHz": 0.313}, "Ge": {"Vzz_1e21_V_per_m2": -19.8, "asymmetry": 0.0, "isotope": "73Ge", "quadrupole_coupling_size_MHz": 93.7, "highest_NQR_line_MHz": 15.6}, "C": {"Vzz_1e21_V_per_m2": 0.21, "asymmetry": 0.0}, "O": {"Vzz_1e21_V_per_m2": -0.8, "asymmetry": 0.0, "isotope": "17O", "quadrupole_coupling_size_MHz": 0.497, "highest_NQR_line_MHz": 0.149}}}, "ground_state": {"method": "r²SCAN", "program": "dft", "energy_above_hull_meV_per_atom": 135, "magnetic_order": "none"}, "notes_on_the_results": {"notes": ["At Ge, C and O, a coarser mesh of k-points may change the gradient by up to a quarter, or by 0.04 × 10²¹ V/m² where it is small."]}, "run_times": {"this_property": ["r²SCAN single point with electric field gradients (8 atoms, 4,500 k-points): 12 s on 16 vCPUs (AMD EPYC).", "r²SCAN single point with electric field gradients (8 atoms, 1,764 k-points): 34 s on 4 vCPUs (AMD EPYC).", "Together these used 5.5 vCPU-minutes."]}}